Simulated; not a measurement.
{"formula": "Ag3AlF6", "space_group": "P2_1/c", "property": "band gap under pressure", "method": {"name": "r²SCAN, from cells of slightly less and more volume with the shape and atoms relaxed, at 0 K", "program": "dft", "known_error": "In our tests of r²SCAN on nine mostly stiff crystals without moments, the gap's dE/d ln V was on average 1.0 eV from the measured one and its dE/dP 7 meV per GPa, though a soft crystal's error per GPa can be many times that."}, "notes": ["The remaining notes are on the crystal's structure and ground state.", "r²SCAN puts Cu's and Ag's filled d levels too high, so such a compound's gap is typically 1 to 2 eV too narrow, and can close."], "caution": "Some of these results are doubtful; see the notes after them.", "values": {"gap_slope_with_pressure_meV_per_GPa": -21.9, "gap_slope_with_log_volume_eV": 1.35, "least_direct_gap_slope_with_log_volume_eV": 0.45, "hydrostatic_bulk_modulus_GPa": 61.5}, "structure": {"cell": {"a": 5.581, "b": 6.052, "c": 9.267, "beta": 122.29}, "sites": [["Ag", "2a", 0, 0, 0], ["Ag", "4e", 0.213, 0.0652, 0.7515], ["Al", "2d", 0.5, 0, 0.5], ["F", "4e", 0.1922, 0.1559, 0.4597], ["F", "4e", 0.2877, 0.7504, 0.4318], ["F", "4e", 0.4037, 0.0539, 0.2831]], "relaxed_in": "r²SCAN", "starting_structure": "a calculated one from the Alexandria database"}, "ground_state": {"method": "r²SCAN", "program": "dft", "energy_above_hull_meV_per_atom": 3, "band_gap_eV": 1.9, "magnetic_order": "none"}, "notes_on_the_results": {"notes": ["With 2% less and more volume (steps of 0.02 in ln V), and the shape and atoms relaxed, the pressure changes by +1.32 and −1.14 GPa, which is a bulk modulus of 61.5 GPa. Each 1% of volume changes a by 0.60%, b by −0.30% and c by 1.09%, and the angles too.", "The r²SCAN gap changes by −29 meV when squeezed and by +25 meV when stretched, so dE/d ln V is 1.35 eV and dE/dP is −21.9 meV per GPa.", "The least direct gap changes by −7 meV when squeezed and by +11 meV when stretched, so its dE/d ln V is 0.45 eV and its dE/dP is −7.2 meV per GPa.", "A slope of under 1 eV in the volume is within the method's error, so even its sign is unsure."]}, "run_times": {"this_property": ["r²SCAN relaxation in a fixed cell, 9 runs (20 atoms, 144 k-points): from 9 s (1 step) to 55 s (5 steps) on 16 vCPUs, summing to 4.5 min.", "r²SCAN single point with band energies, 3 runs (20 atoms, 36 k-points): from 5 s to 12 s (both of those: bands at 60 k-points) on 16 vCPUs, summing to 23 s.", "Together these used 78 vCPU-minutes."]}}